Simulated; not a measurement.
{"formula": "Sr2La2MgMnO8", "space_group": "C2/m", "property": "orbital make-up of the electronic states", "method": {"name": "r²SCAN+U (U = 1.7 eV on Mn), with Löwdin's projections of the states", "program": "our DFT code", "known_error": "In our tests on eleven compounds of Cr to Ni, VASP's U, which acts on other orbitals than our DFT code's, gave the d states 1 to 9 points more of the valence edge, in one made the lowest empty state another band's, and moved the d states' centre up by up to 0.4 eV and the anion's p down by up to 0.6 in the five where those were compared, while another choice of orbitals often changes a share by 10 to 60% of itself."}, "notes": ["Our DFT code projects the states on free atoms' orbitals, made orthogonal by Löwdin's method, and our own script averages over energy, so counts and shares are approximate.", "A shell's centre is the mean energy of the middle 80% of its filled states, over all its element's atoms, and its marks are the means around their 10% and 90% points. Its count includes its share of the bonds, so a formally empty shell has one too.", "What a shell has below the lowest energy that is counted, as in the 2s bands of N, O and F, is left out, so its count can be short.", "Energies are from the valence-band top, and states are counted down to −12 eV. A shell may have gaps between its marks, so its centre is a mean and needn't be a level. Weight in a distant band can pull a mark far out, and the centre too.", "The U lowers the filled states of the shell that it acts on and raises the empty ones, so these figures depend on its size.", "The shares of the highest filled and the lowest empty state are means over any states that are degenerate with them. Those within 0.3 eV can differ, since a flatter band nearby can outweigh that state.", "The rest of the states lies in shells that aren't named, such as most elements' outer s, or in no orbital, as between the atoms. Most metals' empty p shells aren't projected on, so their neighbours' counts and shares take in part of that weight.", "The empty d shell of Sr is projected on for the shares, and not for the counts.", "The d shells of Sr and La are wide enough to take in part of the neighbours' states, so their weight in the filled states can be too high.", "The f shell of La is empty in the free atom, so its count is mixed in from other states, and its weight in the filled states depends much on the projection.", "The remaining notes are on the crystal's structure and ground state.", "In our tests on oxides, the gap in r²SCAN with a U missed measured ones by 0.5 eV on average, and was about as often too wide as too narrow.", "r²SCAN+U can choose the wrong magnetic order, or give one to a crystal that really has none."], "structure": {"cell": {"a": 13.156, "b": 3.84, "c": 15.395, "beta": 107.35}, "sites": [["Sr", "4i", 0.355, 0, 0.2145], ["Sr", "4i", 0.3566, 0, 0.964], ["La", "4i", 0.3624, 0, 0.7122], ["La", "4i", 0.3632, 0, 0.4648], ["Mg", "4i", 0.0058, 0, 0.6286], ["Mn", "4i", 0.0027, 0, 0.8772], ["O", "2a", 0, 0, 0], ["O", "2c", 0, 0, 0.5], ["O", "4i", 0.0008, 0, 0.7579], ["O", "4i", 0.155, 0, 0.1672], ["O", "4i", 0.1564, 0, 0.9162], ["O", "4i", 0.1764, 0, 0.4157], ["O", "4i", 0.1769, 0, 0.6646], ["O", "4i", 0.4972, 0, 0.6273], ["O", "4i", 0.4992, 0, 0.8759]], "relaxed_in": "r²SCAN+U (U = 1.7 eV on Mn)", "starting_structure": "a calculated one from the Alexandria database"}, "values": {"filled_shells": {"La 5d": {"electrons_per_atom": 1.2, "centre_eV": -2.18, "lower_mark_eV": -3.7, "upper_mark_eV": -1.1}, "La 4f": {"electrons_per_atom": 0.2, "centre_eV": -1.39, "lower_mark_eV": -3.0, "upper_mark_eV": -0.5}, "Mn 3d": {"electrons_per_atom": 4.8, "centre_eV": -4.16, "lower_mark_eV": -5.5, "upper_mark_eV": -1.3}, "O 2p": {"electrons_per_atom": 5.1, "centre_eV": -1.91, "lower_mark_eV": -4.2, "upper_mark_eV": -0.6}}, "shares_within_0.3_eV_of_the_valence_band_top_percent": {"O 2p": 91, "La 5d": 2, "La 4f": 1, "the rest": 4}, "shares_within_0.3_eV_of_the_conduction_band_bottom_percent": {"Mn 3d": 68, "O 2p": 21, "Sr 4d": 1, "the rest": 9}, "shares_of_the_highest_filled_state_percent": {"O 2p": 91, "La 5d": 3, "La 4f": 1, "the rest": 5}, "shares_of_the_lowest_empty_state_percent": {"Mn 3d": 72, "O 2p": 17, "Sr 4d": 1, "the rest": 9}}, "ground_state": {"method": "r²SCAN+U", "program": "our DFT code", "energy_above_hull_meV_per_atom": 24, "magnetic_order": "antiferromagnetic"}, "notes_on_the_results": {"notes": ["The remaining notes are on the crystal's structure and ground state.", "The crystal lies 24 meV per atom above another structure of this formula, one from the Materials Project in space group Pmm2."]}, "run_times": {"this_property": ["Our DFT code, r²SCAN+U single point with density of states, 2 runs (56 atoms, 48 k-points, 288-point k-mesh for the density of states, spin-polarised): 9.4 to 13 min each on 16 vCPUs (AMD EPYC).", "Of these, the runs added for the analysis of the shells (methods run: r²SCAN+U) used 2.5 vCPU-hours.", "Of these, the runs added for the analysis of the band edges (methods run: r²SCAN+U) used 3.4 vCPU-hours.", "A calculation may also rest on runs that weren't added for it."]}}